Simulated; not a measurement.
{"formula": "AgPdAsO6", "space_group": "P-31c", "property": "band gap and magnetic moments under pressure", "method": {"name": "r²SCAN, from cells of slightly less and more volume with the shape and atoms relaxed, at 0 K", "program": "dft", "known_error": "In our tests of r²SCAN on nine mostly stiff crystals without moments, the gap's dE/d ln V was on average 1.0 eV from the measured one and its dE/dP 7 meV per GPa, though a soft crystal's error per GPa can be many times that, and those tests say nothing of a magnet's slopes."}, "notes": ["The remaining notes are on the crystal's structure and ground state.", "r²SCAN can choose the wrong magnetic order, or give one to a crystal that really has none."], "caution": "The crystal's structure or ground state is in some doubt; see the notes after the results.", "values": {"gap_slope_with_pressure_meV_per_GPa": 9.5, "gap_slope_with_log_volume_eV": -1.25, "least_direct_gap_slope_with_log_volume_eV": -1.08, "log_moment_slope_with_log_volume": -1.0, "hydrostatic_bulk_modulus_GPa": 131}, "structure": {"cell": {"a": 5.002, "c": 9.12}, "sites": [["Ag", "2b", 0, 0, 0], ["Pd", "2c", "1/3", "2/3", 0.25], ["As", "2d", "2/3", "1/3", 0.25], ["O", "12i", 0.0197, 0.3772, 0.6353]], "relaxed_in": "r²SCAN", "starting_structure": "a calculated one from the Alexandria database"}, "ground_state": {"method": "r²SCAN", "program": "dft", "energy_above_hull_meV_per_atom": 92, "band_gap_eV": 0.23, "magnetic_order": "antiferromagnetic", "kind_of_order_is_decided_in_this_method": false}, "notes_on_the_results": {"notes": ["With 1% less and more volume (steps of 0.01 in ln V), and the shape and atoms relaxed, in the same magnetic order, the pressure changes by +1.36 and −1.27 GPa, which is a bulk modulus of 131 GPa. Each 1% of volume changes a by 0.18% and c by 0.64%.", "The r²SCAN gap changes by +13 meV when squeezed and by −12 meV when stretched, so dE/d ln V is −1.25 eV and dE/dP is 9.5 meV per GPa.", "The least direct gap changes by +11 meV when squeezed and by −11 meV when stretched, so its dE/d ln V is −1.08 eV and its dE/dP is 8.2 meV per GPa.", "The integral of the spin density's size, which is 0.16 μB per atom, changes by +0.97% when squeezed and by −1.03% when stretched, so d ln m/d ln V is −1.00.", "The remaining notes are on the crystal's structure and ground state.", "The magnetic order is undecided, since the states that were compared may fill their orbitals differently.", "Without a U, the gap in r²SCAN of a compound with moments on an open d shell can be several times too narrow."]}, "run_times": {"this_property": ["r²SCAN relaxation in a fixed cell, 5 runs (18 atoms, 256 k-points, spin-polarised): from 10 s (1 step) to 41 s (3 steps) on 16 vCPUs, summing to 2.0 min.", "r²SCAN single point with band energies, 3 runs (18 atoms, 256 k-points, bands at 107 k-points, spin-polarised): 25 to 28 s each on 16 vCPUs (Intel Xeon), summing to 80 s.", "Together these used 53 vCPU-minutes."]}}